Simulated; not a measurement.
{"formula": "CaBi2O6", "space_group": "P-31m", "property": "refractive index and optical absorption", "method": {"name": "r²SCAN by independent particles, moved to HSE06's gap, without excitons, local fields, phonons or spin–orbit coupling", "program": "dft", "known_error": "In our tests on 54 crystals with direct gaps over 1.2 eV, it missed the refractive index measured below the gap by 3% on average, while Abbe numbers were about a quarter too high, and absorption near the edge was often only half the measured."}, "notes": ["If p, d or f levels of Bi form a band edge, spin–orbit coupling mixes them, which can brighten a weak or forbidden transition, though not one that parity forbids, and can shrink the spread between polarisations.", "The onsets share the error of HSE06's gap. In our tests on 150 semiconductors to which it gave 1 to 4 eV, HSE06 missed the measured gap by 0.3 eV on average, and was up to about 1 eV too narrow in ionic ones.", "The remaining notes are on the crystal's structure and ground state.", "The gap in r²SCAN is typically 20 to 30% too narrow, by our tests."], "caution": "The crystal's structure or ground state is in some doubt; see the notes after the results.", "values": {"refractive_index_at_long_wavelengths": 2.05, "electronic_permittivity": 4.21, "refractive_index_at_589_nm": 2.14, "refractive_index_at_589_nm_by_polarisation": {"across c": 2.17, "along c": 2.08}, "birefringence_at_long_wavelengths": 0.093, "birefringence_at_589_nm": 0.084, "abbe_number": 13, "onset_of_direct_absorption_at_1_per_μm_eV": 2.88, "onset_above_band_gap_eV": 0.25, "onset_of_direct_absorption_at_10_per_μm_eV": 3.67, "direct_absorption_at_589_nm_per_μm": 0, "efficiency_of_an_ideal_solar_cell_0.5_μm_thick_by_direct_absorption_percent": 5.3}, "structure": {"cell": {"a": 5.534, "c": 5}, "sites": [["Ca", "1a", 0, 0, 0], ["Bi", "2d", "1/3", "2/3", 0.5], ["O", "6k", 0.36, 0, 0.2713]], "relaxed_in": "r²SCAN", "starting_structure": "a calculated one from the Open Quantum Materials Database"}, "ground_state": {"method": "r²SCAN", "program": "dft", "energy_above_hull_meV_per_atom": 28, "magnetic_order": "none"}, "notes_on_the_results": {"notes": ["Every transition is moved up by 0.98 eV, which makes the least direct gap 2.83 eV, as in HSE06. The band gap in HSE06 is 2.63 eV, and without phonons nothing is absorbed between the two.", "The transition across r²SCAN's least direct gap, at Γ, is weak: its Kane energy 2|p|²/m is 0.94 eV, as a mean over polarisations (0.00 across c and 2.8 along c). The first transition at that point whose mean Kane energy is 1 eV or more lies 0.18 eV higher.", "Some polarisation reaches 1 per μm at 2.84 eV, and at 3.01 eV all of them do, a spread of 0.18 eV. By axis, it is first reached at 3.01 eV across c and 2.84 eV along c.", "Up to 10 eV, the mean ε₂, smoothed, has peaks of 2.8 at 4.3 eV, 2.6 at 5.9 eV, 3.3 at 7.7 eV and 8.0 at 8.9 eV.", "Sunlight (AM1.5G) offers 4.7 mA/cm² above the band gap of 2.63 eV, of which a film 500 nm thick on a mirror, with no reflection at its front, absorbs 2.5 by direct transitions. With only the radiative loss of a perfect absorber with that gap, a film's efficiency would be 5.3%.", "The remaining notes are on the crystal's structure and ground state.", "Learned potentials relaxed some other structures of this formula and put them higher, and DFT didn't calculate them, so one may still be lower."]}, "run_times": {"this_property": ["HSE06 single point with band energies (9 atoms, 80 k-points, bands at 1 k-point): 12 s on 16 vCPUs (AMD EPYC).", "r²SCAN single point with independent-particle optics, 2 runs (9 atoms, 150 k-points): 6 s (1 k-point for the optics, 19 empty bands) and 3.0 min (34 empty bands) on 4 vCPUs (AMD EPYC).", "Together these used 16 vCPU-minutes."]}}